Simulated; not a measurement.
{"formula": "VSb2", "space_group": "C2/m", "property": "orbital make-up of the electronic states", "method": {"name": "r²SCAN, with Löwdin's projections of the states", "program": "our DFT code", "known_error": "In our tests on 61 crystals, our DFT code and VASP agreed within 0.05 eV on a centre and 1 point on a share nine times in ten, but another choice of orbitals often changes a share by 10 to 60% of itself, and typically moves a centre by 0.1 eV, or by 0.3 for an early metal's d and 0.7 for a metal's p."}, "notes": ["Our DFT code projects the states on free atoms' orbitals, made orthogonal by Löwdin's method, and our own script averages over energy, so counts and shares are approximate.", "A shell's centre is the mean energy of the middle 80% of its filled states, over all its element's atoms, and its marks are the means around their 10% and 90% points. Its count includes its share of the bonds, so a formally empty shell has one too.", "Energies are from the Fermi level, and states are counted down to −17 eV. A shell may have gaps between its marks, so its centre is a mean and needn't be a level. Weight in a distant band can pull a mark far out, and the centre too.", "Densities of states are of both spins, and are converged to about 5%, except beside narrow peaks and in dips. Those at the Fermi level are averaged over about 0.1 eV, so beside a steep edge they take in its tail.", "The rest of the states lies in shells that aren't named, such as most elements' outer s, or in no orbital, as between the atoms. Most metals' empty p shells aren't projected on, so their neighbours' counts and shares take in part of that weight.", "These states are calculated without spin–orbit coupling, which would split Sb 5p."], "caution": "The crystal's structure or ground state is in some doubt; see the notes after the results.", "structure": {"cell": {"a": 10.068, "b": 3.597, "c": 8.104, "beta": 120.79}, "sites": [["V", "4i", 0.1507, 0, 0.1903], ["Sb", "4i", 0.1534, 0, 0.5423], ["Sb", "4i", 0.4054, 0, 0.1077]], "relaxed_in": "r²SCAN", "starting_structure": "a calculated one from the Open Quantum Materials Database"}, "values": {"filled_shells": {"V 3d": {"electrons_per_atom": 4.1, "centre_eV": -1.61, "lower_mark_eV": -4.5, "upper_mark_eV": -0.5}, "Sb 5s": {"electrons_per_atom": 1.7, "centre_eV": -9.52, "lower_mark_eV": -12.0, "upper_mark_eV": -4.5}, "Sb 5p": {"electrons_per_atom": 3.4, "centre_eV": -3.41, "lower_mark_eV": -7.7, "upper_mark_eV": -1.1}}, "states_at_the_fermi_level_per_eV_per_atom": 0.2, "mean_states_per_eV_per_atom_in_ranges_from_the_fermi_level": {"−1.5 to 0 eV": 0.76, "−0.3 to 0 eV": 0.22, "0 to 0.3 eV": 0.31, "0 to 1.5 eV": 0.82}, "shares_at_the_fermi_level_percent": {"V 3d": 76, "Sb 5p": 19, "Sb 5s": 2, "the rest": 2}, "states_at_the_fermi_level_per_eV_per_atom_of_its_element": {"V 3d": 0.45, "Sb 5s": 0.006, "Sb 5p": 0.057}}, "ground_state": {"method": "r²SCAN", "program": "our DFT code", "energy_above_hull_meV_per_atom": 88, "magnetic_order": "antiferromagnetic"}, "notes_on_the_results": {"notes": ["Within 1.5 eV of the Fermi level the density of states, per eV and atom and averaged over about 0.1 eV, is highest (1.29) at +1.30 eV. Within 1.5 eV of the Fermi level it is lowest (0.17) at −0.05 eV.", "The remaining notes are on the crystal's structure and ground state.", "Another structure of this formula, one built by analogy with a form of CrSb₂, in space group Pnnm, lies 33 meV per atom below the crystal.", "Only some starts reach its moments, and DFT often gives such a metal moments that the real one lacks, so this one's may not be real."]}, "run_times": {"this_property": ["Our DFT code, r²SCAN single point with density of states (12 atoms, 200 k-points, 1,296-point k-mesh for the density of states, spin-polarised): 2.8 min on 16 vCPUs (Intel Xeon)."]}}